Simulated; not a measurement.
{"formula": "NiTiVS4", "space_group": "Cm", "property": "electric field gradients and quadrupole couplings", "method": {"name": "r²SCAN", "program": "our DFT code", "known_error": "In our tests on 74 crystals, none a known magnet or with a U, 83 quadrupole couplings lay typically 10% from the measured ones, but small ones can be far off, and in four salts with nearly degenerate d orbitals Fe's Mössbauer splittings were mostly 1.6 to 3 times too large."}, "notes": ["The gradients are for atoms at rest. Vzz is the tensor's principal value of largest size. A coupling is the size of eQVzz/h, for the isotope's tabulated quadrupole moment Q (Stone, IAEA, INDC(NDS)-0833, 2021). A site's number counts its element's sites in the structure's order.", "The gradient at Ni is less sure than the known error says. In our repeats of gradients over 0.3 × 10²¹ V/m² that passed our other checks, our DFT code's and VASP's sizes differed by over a quarter at 17 of 48 sites of Ni and 12 of 44 of Ir, against 4% of all others.", "The gradients are those of the magnetic state, whose order, uneven filling of the orbitals or slight distortion can give a site a gradient or an asymmetry that the structure's symmetry forbids. Where it makes a site's atoms differ, the largest is given. An NQR line leaves out the hyperfine field of that order, which would split it.", "The remaining notes are on the crystal's structure and ground state.", "r²SCAN's large moments can open a gap in a chalcogenide or pnictide of Fe, Co or Ni that is really a metal, as FeSe is, though a real gap may also be over twice as wide.", "r²SCAN can choose the wrong magnetic order, or give one to a crystal that really has none."], "caution": "Some of these results are doubtful; see the notes after them.", "structure": {"cell": {"a": 12.567, "b": 3.399, "c": 5.973, "beta": 116.31}, "sites": [["Ni", "2a", 0, 0, 0], ["Ti", "2a", 0.257, 0, 0.286], ["V", "2a", 0.7379, 0, 0.7022], ["S", "2a", 0.1128, 0, 0.4362], ["S", "2a", 0.3665, 0, 0.0151], ["S", "2a", 0.6313, 0, 0.9679], ["S", "2a", 0.884, 0, 0.5468]], "relaxed_in": "r²SCAN", "starting_structure": "a calculated one from the Open Quantum Materials Database"}, "values": {"sites": {"Ni": {"Vzz_1e21_V_per_m2": -2.66, "asymmetry": 0.88, "isotope": "61Ni", "quadrupole_coupling_size_MHz": 10.4, "highest_NQR_line_MHz": 5.84}, "Ti": {"Vzz_1e21_V_per_m2": -1.98, "asymmetry": 0.4, "isotope": "49Ti", "quadrupole_coupling_size_MHz": 11.8, "highest_NQR_line_MHz": 2.5}, "V": {"Vzz_1e21_V_per_m2": 1.49, "asymmetry": 0.83, "Vzz_axis": "along b", "isotope": "51V", "quadrupole_coupling_size_MHz": 1.88, "highest_NQR_line_MHz": 0.373}, "S1": {"Vzz_1e21_V_per_m2": 4.83, "asymmetry": 0.47, "isotope": "33S", "quadrupole_coupling_size_MHz": 8.11, "highest_NQR_line_MHz": 4.2}, "S2": {"Vzz_1e21_V_per_m2": -4.18, "asymmetry": 0.04, "isotope": "33S", "quadrupole_coupling_size_MHz": 7.02, "highest_NQR_line_MHz": 3.51}, "S3": {"Vzz_1e21_V_per_m2": -3.31, "asymmetry": 0.11, "isotope": "33S", "quadrupole_coupling_size_MHz": 5.56, "highest_NQR_line_MHz": 2.78}, "S4": {"Vzz_1e21_V_per_m2": 3.07, "asymmetry": 0.53, "isotope": "33S", "quadrupole_coupling_size_MHz": 5.15, "highest_NQR_line_MHz": 2.69}}}, "ground_state": {"method": "r²SCAN", "program": "our DFT code", "energy_above_hull_meV_per_atom": 5, "magnetic_order": "antiferromagnetic"}, "notes_on_the_results": {"notes": ["By Löwdin's projections, V's d orbitals hold 3.78 electrons, and dxy + dx²−y² − (dxz + dyz)/2 − dz² is +0.07, with z along the axis of Vzz. These counts move charge from anions to cations, so they compare only between sites with like neighbours, and to about 0.03 electron. A positive imbalance makes Vzz more positive, but uneven p orbitals, which aren't counted, often outweigh it.", "Where the asymmetry is near 1, Vzz's sign and axis say little.", "The remaining notes are on the crystal's structure and ground state.", "In its magnetic order, a distortion shifts atoms by up to 0.01 Å, which is averaged out in the structure that is given."]}, "run_times": {"this_property": ["Our DFT code, r²SCAN single point with electric field gradients (14 atoms, 432 k-points, spin-polarised): 49 s on 16 vCPUs (AMD EPYC).", "Our DFT code, r²SCAN single point (14 atoms, 432 k-points, spin-polarised): 1.9 min on 16 vCPUs (Intel Xeon).", "Together these used 43 vCPU-minutes."]}}